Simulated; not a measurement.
{"formula": "Sr2PdTeO6", "space_group": "C2/m", "property": "relaxed structure and formation energy", "method": {"name": "r²SCAN", "program": "dft", "known_error": "On oxides and halides in our tests, it missed measured formation enthalpies by 0.07 eV per atom and volumes by 1% on average. Its competing phases and elements may have used any of our builds. Put on one zero, their energies agreed within 0.13 meV per atom in nine of ten, but about one magnetic run in fifty ended in another state."}, "notes": ["A learned potential took the relaxation's first steps, and DFT finished it. No distortion of lower symmetry was looked for, except any that an order of spins or orbitals brings, so the crystal may be unstable against one.", "The values with spin–orbit coupling rest on a further run, with no atom moved. All the others leave it out.", "The hull is built from a list of measured and predicted phases of these elements, in the same method. Most of those were relaxed by a learned potential and then loosely by DFT, which in a few left the potential's cell as it was.", "In our tests the cohesive energies of 22 transition metals missed by 0.4 eV per atom on average, and a compound carries its elements' errors in proportion.", "A label such as O1 counts that element's sites, in the structure's order.", "Our list of phases has no other structure of this formula, so none was compared.", "In our tests on compounds of Rh, Ir, Pd, Pt or Au with oxygen or a halogen, the gap in r²SCAN was typically 30 to 50% narrower than HSE06's, which may itself be too wide."], "values": {"formation_energy_eV_per_atom": -1.973, "energy_above_hull_meV_per_atom": 14, "cohesive_energy_eV_per_atom": 4.67, "band_gap_eV": 1.74, "gap_is_direct": true, "least_direct_gap_eV": 1.74, "density_g_per_cm3": 6.07, "volume_Å3_per_atom": 13.83, "magnetic_order": "none", "formation_energy_with_spin_orbit_eV_per_atom": -1.966, "band_gap_with_spin_orbit_eV": 1.74, "least_direct_gap_with_spin_orbit_eV": 1.74, "dimensions_of_bonding": 3, "is_polar": false, "nearest_neighbours_Å": {"Te–O": 1.9, "Pd–O": 2.02, "Sr–O": 2.45}, "neighbours": {"Sr": "8 O at 2.45 to 2.96 Å [2 more O at 3.48 Å]", "Pd": "4 O at 2.02 Å [PdO₄ square, angles 84 to 96°]", "Te": "6 O (2 at 1.90 and 4 at 1.96 Å) [TeO₆ octahedron, angles 84 to 96°]", "O1": "1 Te at 1.90 Å and 4 Sr (1 at 2.45, 2 at 2.81 and 1 at 2.96 Å)", "O2": "1 Te at 1.96 Å, 1 Pd at 2.02 Å (Te–O–Pd 137°) and 2 Sr at 2.56 Å"}, "shortest_distances_of_other_pairs_Å": {"Sr–Pd": 3.26, "Sr–Sr": 3.58}, "lowest_mixture_of_other_formulas": [{"formula": "SrTeO4", "space_group": "Pbcn", "share_of_atoms": 0.4, "formation_energy_eV_per_atom": -1.962, "structure_is_from": "the Materials Project"}, {"formula": "Sr3TeO6", "space_group": "P-1", "share_of_atoms": 0.333, "formation_energy_eV_per_atom": -2.558, "structure_is_from": "the Materials Project"}, {"formula": "SrPd3O4", "space_group": "Pm-3n", "share_of_atoms": 0.267, "formation_energy_eV_per_atom": -1.309, "structure_is_from": "the Materials Project"}], "energy_above_that_mixture_meV_per_atom": 14}, "structure": {"cell": {"a": 10.762, "b": 5.406, "c": 5.052, "beta": 109.76}, "sites": [["Sr", "4i", 0.2309, 0, 0.7158], ["Pd", "2a", 0, 0, 0], ["Te", "2d", 0, 0.5, 0.5], ["O", "4i", 0.3263, 0, 0.2307], ["O", "8j", 0.0715, 0.2494, 0.3115]], "relaxed_in": "r²SCAN", "before_relaxation": {"source": "a calculated one from the Alexandria database", "space_group": "C2/m", "cell": {"a": 10.95, "b": 5.468, "c": 5.121, "beta": 110.24}, "sites": [["Sr", "4i", 0.2326, 0, 0.7162], ["Pd", "2a", 0, 0, 0], ["Te", "2d", 0, 0.5, 0.5], ["O", "4i", 0.326, 0, 0.2289], ["O", "8j", 0.073, 0.2489, 0.3135]]}}, "notes_on_the_results": {"notes": ["Through its 8 O, Sr shares faces with 2 Sr and 1 Te, edges with 2 Sr, 1 Pd and 2 Te, and corners with 4 Sr, 2 Pd and 1 Te. Through its 4 O, Pd shares edges with 2 Sr, and corners with 4 Sr and 4 Te. Through its 6 O, Te shares faces with 2 Sr, edges with 4 Sr, and corners with 2 Sr and 4 Pd.", "The formation energy is relative to fcc Sr (ferromagnetic in r²SCAN, unlike the real metal; the moments lower that metal by about 8 meV per Sr atom), fcc Pd (ferromagnetic in r²SCAN, unlike the real metal; the moments lower that metal by about 10 meV per Pd atom), trigonal Te and O₂ molecules.", "No moments survive from a start with parallel spins.", "The band gap is direct, at a point near k = (0, 0.51, 0.5). The valence bands are as high at the zone-boundary point k = (0.5, 0.5, −0.5), to within 0.01 eV. Here k is in the reciprocal axes of the conventional cell."]}, "run_times": {"relaxation_and_ground_state": ["The learned potential PET-MAD, first guess at the structure, which DFT may not use (10 atoms): 16 s on 4 vCPUs (AMD EPYC).", "r²SCAN single point, 3 runs (10 atoms): from 8 s (48 k-points) to 14 s (270 k-points) on 4 vCPUs (AMD EPYC), summing to 35 s.", "r²SCAN relaxation (10 atoms, 72 k-points, 5 steps): 13 s on 4 vCPUs (AMD EPYC).", "r²SCAN single point with band energies, 2 runs (10 atoms, 72 k-points): 9 s (bands at 21 k-points) and 17 s (bands at 114 k-points) on 4 vCPUs (AMD EPYC).", "r²SCAN+SOC single point with band energies (10 atoms, 48 k-points, bands at 13 k-points): 8 s on 16 vCPUs (AMD EPYC).", "Together these used 8.1 vCPU-minutes."]}}